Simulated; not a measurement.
{"formula": "Fe11O12", "space_group": "P-1", "property": "surface energy and band edges", "of": {"face": "(0 1 0)", "terminations": ["Fe3O4, with Fe4O3 at 2.12 Å beneath it as cut", "Fe4O3, with O at 0.18 Å beneath it as cut"]}, "method": {"name": "r²SCAN+U (U = 2.5 eV on Fe) on a slab", "program": "dft", "known_error": "Magnets with a gap are untested, and on ten faces of other crystals ionisation energies were on average 0.8 eV too low in r²SCAN and 0.4 eV off in HSE06, and up to 1.7 and 1.1 too low. No slab in those tests had a U."}, "notes": ["The slab was started in the crystal's magnetic order, and no other was tried at the face.", "The moments are sizes, for each element's outermost atoms, however deep those lie. Each is within a sphere whose radius is about 0.4 of its atom's shortest bond, so a change in that bond at the face changes the value by that alone.", "The cut breaks 18.9 Fe–O (1.96 to 2.24 Å) and 2.7 Fe–Fe (2.87 Å) bonds per nm², for the two new faces together.", "The slab's two sides differ, so its energy and stress are their means, and any pair of numbers is in the order of the terminations.", "The slab is bare and stoichiometric. A learned potential (PET-OMat) chose its cut and starting positions, from which r²SCAN+U relaxed it, with its middle held. A reconstruction may have been missed.", "The remaining notes are on the crystal's structure and ground state.", "In our tests on oxides, the gap in r²SCAN with a U missed measured ones by 0.5 eV on average, and was about as often too wide as too narrow.", "r²SCAN+U can choose the wrong magnetic order, or give one to a crystal that really has none."], "caution": "Some of these results are doubtful; see the notes after them.", "values": {"mean_surface_energy_J_per_m2": 0.81, "ionisation_energy_eV": [4.56, 3.67], "electron_affinity_eV": [3.2, 2.32], "mean_tensile_surface_stress_averaged_over_directions_N_per_m": 2.5, "outer_atoms_move_out_from_slab_middle_A": [{"O": {"least": -0.2, "greatest": -0.05}, "Fe": 0.01}, {"O": 0.08, "Fe": -0.04}], "moment_within_spheres_of_topmost_atoms_μB": [{"Fe": 3.35}, {"Fe": 3.35}], "their_moment_within_spheres_in_the_crystal_μB": [{"Fe": 3.4}, {"Fe": {"least": 3.41, "greatest": 3.88}}]}, "structure": {"cell": {"a": 6.153, "b": 6.776, "c": 6.714, "alpha": 72.2, "beta": 63.88, "gamma": 76.33}, "sites": [["Fe", "1a", 0, 0, 0], ["Fe", "2i", 0.0908, 0.3165, 0.1711], ["Fe", "2i", 0.1719, 0.6724, 0.3316], ["Fe", "2i", 0.2678, 0.9974, 0.4784], ["Fe", "2i", 0.3375, 0.3247, 0.6823], ["Fe", "2i", 0.4074, 0.6807, 0.8423], ["O", "2i", 0.0568, 0.6566, 0.0777], ["O", "2i", 0.0848, 0.9947, 0.2646], ["O", "2i", 0.2276, 0.3453, 0.4137], ["O", "2i", 0.2946, 0.6639, 0.5949], ["O", "2i", 0.3824, 0.9866, 0.7466], ["O", "2i", 0.4549, 0.358, 0.9158]], "relaxed_in": "r²SCAN+U (U = 2.5 eV on Fe)", "starting_structure": "a calculated one from the Materials Project", "slab": {"atoms": 138, "thickness_A": 19.2, "surface_cell": {"a": 6.15, "b": 12.06, "gamma": 88.9}}}, "ground_state": {"method": "r²SCAN+U", "program": "dft", "energy_above_hull_meV_per_atom": 40, "magnetic_order": "antiferromagnetic"}, "notes_on_the_results": {"notes": ["Those differ slightly, which adds to the error of any difference between the runs, and can by itself fail a check.", "A calculation of the band edges in HSE06 failed.", "In the slab's middle, the orbitals that have a U started from the crystal's own filling. Near its faces they went on from a thinner slab's, which had started from that too. The free atoms were slightly shaken. Some or all of the outer Fe ions ended in another filling than the crystal's. The outer ions' other fillings weren't searched, and one may lie lower.", "Another cut of this face gives 0.88 J/m², as the mean of its two sides.", "Another cut of this face gives 0.84 J/m².", "The remaining notes are on the crystal's structure and ground state.", "The lowest calculated mixture of competing phases rests on the fitted energy of Fe, with which that metal's compounds are usually off by 0.1 eV for each of its atoms, and seldom by over 0.3. Alloys and other metal-rich compounds of Fe are left out in r²SCAN+U, and one of them might lower the mixture."]}, "run_times": {"this_property": ["The learned potential PET-OMat, first guess at the structure, which DFT may not use (46 atoms): 12 s on 4 vCPUs (AMD EPYC).", "The learned potential PET-OMat, screening and relaxations of candidate slabs, 4 runs: from 1.7 min (at most 96 atoms, 1 face) to 13 min (at most 185 atoms, 12 faces) on 16 vCPUs (AMD EPYC), summing to 24 min.", "r²SCAN+U relaxation in a fixed cell, with its SCF unconverged, 3 runs (spin-polarised, cell with vacuum): from 33 min (92 atoms, 6 k-points) to 64 min (138 atoms, 3 k-points) on 16 vCPUs (AMD EPYC), summing to 2.2 h.", "r²SCAN+U relaxation in a fixed cell, unfinished, 2 runs (spin-polarised, cell with vacuum): 6.3 h (138 atoms, 3 k-points) and 7.5 h (92 atoms, 6 k-points) on 32 vCPUs (AMD EPYC).", "r²SCAN+U single point, 12 runs (spin-polarised): from 37 s (92 atoms, 2 k-points, cell with vacuum) to 29 min (138 atoms, 8 k-points, cell with vacuum) on 16 vCPUs, summing to 67 min.", "r²SCAN+U single point (138 atoms, 8 k-points, spin-polarised, cell with vacuum): 19 min on 32 vCPUs (AMD EPYC).", "r²SCAN+U relaxation in a fixed cell, 7 runs (spin-polarised): from 3.3 min (46 atoms, 32 k-points, 7 steps) to 23 min (92 atoms, 6 k-points, cell with vacuum, 9 steps) on 16 vCPUs (AMD EPYC), summing to 90 min.", "r²SCAN+U single point with band energies, 4 runs (spin-polarised): from 24 s (46 atoms, 18 k-points, bands at 1 k-point) to 14 min (138 atoms, 15 k-points, bands at 17 k-points, cell with vacuum) on 16 vCPUs (AMD EPYC), summing to 33 min.", "HSE06 single point with band energies, 2 runs (46 atoms, 18 k-points, bands at 3 k-points, spin-polarised): 2.5 min each on 32 vCPUs (AMD EPYC).", "PBEsol+U single point, 2 runs (46 atoms, 9 k-points, spin-polarised): 16 to 40 s each on 4 vCPUs (AMD EPYC).", "PBEsol+U search for the lowest filling of the orbitals (46 atoms, 9 k-points, spin-polarised, light settings): 2.7 min on 16 vCPUs (AMD EPYC).", "HSE06 single point, with its SCF unconverged, 6 runs (92 atoms, spin-polarised, cell with vacuum): from 23 min (2 k-points) to 57 min (6 k-points) on 32 vCPUs (AMD EPYC), summing to 3.6 h.", "r²SCAN+U relaxation in a fixed cell (92 atoms, 6 k-points, spin-polarised, cell with vacuum, 8 steps): 3.4 h on 32 vCPUs (Intel Xeon).", "Together these used 770 vCPU-hours.", "These runs were for 5 cuts of its faces together."]}}